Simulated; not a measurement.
{"formula": "Ba(N3)2", "space_group": "P2_1/m", "property": "point defect", "of": {"defect": "O on N's site", "site": ["N", "2e", 0.7752, 0.25, 0.5813]}, "method": {"name": "DD-RSH-CAM supercell at one k-point, with the atoms held where r²SCAN left them after a search in PBEsol, and corrected for its size", "program": "VASP 6.6.1, with our DFT code for the band gap and the permittivities, and pydefect 0.10.1 for the correction", "known_error": "Seventeen donors' levels were 0.19 eV from measured ones on average, but the six deeper than 0.1 eV were 0.4 off and the worst 1.7."}, "notes": ["Only the nearest neighbours are listed, so longer bonds may be left out.", "The remaining notes are on the crystal's structure and ground state.", "r²SCAN makes azides too stable beside N₂. So an azide can seem stable though the real one would release energy by giving off N₂.", "The gap in r²SCAN is typically 20 to 30% too narrow, by our tests."], "caution": "Some of these results are doubtful; see the notes after them.", "structure": {"cell": {"a": 5.451, "b": 4.389, "c": 9.632, "beta": 99.26}, "sites": [["Ba", "2e", 0.1723, 0.25, 0.2174], ["N", "2e", 0.1384, 0.25, 0.9033], ["N", "2e", 0.3506, 0.25, 0.8923], ["N", "2e", 0.5613, 0.25, 0.8838], ["N", "2e", 0.709, 0.25, 0.3342], ["N", "2e", 0.7423, 0.25, 0.4576], ["N", "2e", 0.7752, 0.25, 0.5813]], "relaxed_in": "r²SCAN", "starting_structure": "a measured one from the Crystallography Open Database"}, "values": {"host_band_gap_eV": 6.85, "stable_charges": null, "transition_levels": [{"charges": "+1/0", "above_valence_band_eV": 3.0, "below_conduction_band_eV": 3.85}, {"charges": "0/-1", "above_valence_band_eV": 4.38, "below_conduction_band_eV": 2.47}, {"charges": "-1/-2", "above_valence_band_eV": 5.97, "below_conduction_band_eV": 0.88}, {"charges": "-2/-3", "above_valence_band_eV": null, "below_conduction_band_eV": null}]}, "ground_state": {"method": "r²SCAN", "program": "our DFT code", "energy_above_hull_meV_per_atom": 65, "magnetic_order": "none"}, "notes_on_the_results": {"notes": ["Charges from +1 to −3 were calculated, in a supercell of 56 atoms whose images lie 10.3 Å apart. There, at one mean-value k-point, away from Γ, VASP relaxed 19 defect structures with PBEsol, and then, with r²SCAN, the best at each charge that the defect held. A relaxation stops, often at its first step in the second functional, once it is predicted to gain under 4 meV more in the first or 8 meV in the second, and that gain is counted. One that runs out of steps may have up to 50 meV left. The size correction (after Kumagai and Oba) uses a static permittivity of 5.3 to 8.1 by axis. Of three sites it is on the one that is lowest at a charge of +1, by 0.14 and 4.51 eV in PBEsol. Its other charges were started only there, and on another site its levels may differ. Of the six sites that N has, only three were calculated.", "VASP then ran DD-RSH-CAM on five of the defect's structures and on the perfect cell, with the atoms held. Those are the states that were stable in r²SCAN or might become so, and the hybrid hasn't tested any other charge. The valence-band top is the perfect cell's highest level, moved by r²SCAN's step from its k-point to the true top, and the gap of 6.8 eV is DD-RSH-CAM's by our DFT code. DD-RSH-CAM's share of exact exchange falls from 100% at short range to 34% at long range, which is the inverse of the crystal's electronic permittivity, and is half way between at 0.4 Å.", "The study in r²SCAN has these doubts. At a charge of −3, but for the move of the conduction-band bottom to HSE06's, electrons are bound hardly more deeply than in the perfect crystal, if at all, and may lie on the host. So that charge isn't counted. Whether a charge more negative than −1 is stable isn't known, since that turns on an energy that this method can't give. The hybrid ran only on its structures, so a level beside a charge of −3 isn't settled here either.", "As the Fermi level rises through the gap, the defect's charge seems to go from +1 to 0, then −1, then −2, then −3. (+1/0) lies 3.00 eV above the valence-band top and 3.85 eV below the conduction-band bottom. (0/−1) lies 4.38 eV above the valence-band top and 2.47 eV below the conduction-band bottom. (−1/−2) lies 5.97 eV above the valence-band top and 0.88 eV below the conduction-band bottom. (−2/−3) isn't settled, and came out 6.15 eV above the valence-band top and 0.70 eV below the conduction-band bottom.", "Counting from the valence-band top, the study from r²SCAN's energies, in HSE06's gap of 5.1 eV, has (+1/0) at 1.94 eV; (0/−1) at 2.77 eV; (−1/−3) at 4.90 eV. That puts (+1/0) 3.15 eV, (0/−1) 2.32 eV and (−1/−3) 0.20 eV below HSE06's conduction-band bottom. Not all of that study's levels are settled.", "At a charge of +1, it has 1 N at 1.19 Å, where N had 1 N at 1.18 Å. At a charge of 0, with one unpaired electron and 97% of the atoms' spin on two N and one O, it has 1 N at 1.31 Å, where N had 1 N at 1.18 Å. At a charge of −1, it has 1 N at 2.05 Å and 2 Ba at 2.39 Å, where N had 1 N at 1.18 Å, and lies 0.4 Å off the site. At a charge of −2, with one unpaired electron and 88% of the atoms' spin on two N, it has 2 Ba at 2.28 to 2.31 Å and 1 N at 2.66 Å, where N had 1 N at 1.18 Å, and lies 0.6 Å off the site, and one N atom has moved 1.3 Å away from the defect's site. At a charge of −3, it has 1 N at 2.27 Å and 2 Ba at 2.32 to 2.39 Å, where N had 1 N at 1.18 Å, and lies 0.5 Å off the site, and one N atom has moved 1.2 Å off its site.", "At a charge of −3, DD-RSH-CAM leaves a force of 4.3 eV/Å, net of any in the perfect cell, on an atom, so that state might gain up to some tenths of an eV by relaxing.", "In the study in r²SCAN, the last electron at a charge of −2 is bound hardly more deeply, if at all, than one that traps itself in the perfect crystal, which gains 1.02 eV with its self-interaction avoided. So it may belong or pass to the host, and that charge may not be stable."]}, "run_times": {"this_property": ["Our DFT code, r²SCAN DFPT permittivity and Born charges with their ground state (14 atoms, 48 k-points, further k-points of its own for the field's response): 13 s on 16 vCPUs (AMD EPYC).", "Our DFT code, RPA@r²SCAN dielectric matrix at one q-point with its ground state (14 atoms, 4 k-points, 949 empty bands, 150 eV screening cutoff): 22 s on 16 vCPUs (AMD EPYC).", "Our DFT code, DD-RSH-CAM single point (14 atoms, 24 k-points): 37 s on 16 vCPUs (AMD EPYC).", "Our DFT code, DD-RSH-CAM's screened stand-in single point with band energies (14 atoms, 24 k-points, bands at 1 k-point): 82 s on 16 vCPUs (AMD EPYC).", "Our DFT code, r²SCAN single point (14 atoms, 48 k-points): 8 s on 4 vCPUs (AMD EPYC).", "Our DFT code, HSE06 single point with band energies (14 atoms, 24 k-points, bands at 1 k-point): 43 s on 16 vCPUs (AMD EPYC).", "Our DFT code, r²SCAN single point with band energies (14 atoms, 105 k-points, bands at 4 k-points): 11 s on 4 vCPUs (AMD EPYC).", "Our DFT code, r²SCAN DFPT Γ-point phonons, permittivity and Born charges with their ground state (14 atoms, 48 k-points, further k-points of its own for the field's response): 17 s on 16 vCPUs (AMD EPYC).", "pydefect, finite-size charge corrections, 24 runs: 2 to 3 s each on 4 vCPUs, summing to 57 s.", "Its runs, timed or not, include those on the perfect crystal, and the semilocal search for the defect's structures."]}}